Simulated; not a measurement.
{"formula": "TiFe2Ir", "space_group": "F-43m", "property": "Bader charges", "method": {"name": "r²SCAN, with Bader's analysis of the density", "program": "our DFT code", "known_error": "In our tests on over 100 crystals, our DFT code's and VASP's mean charges of an element differed by 0.01 e in the median, and by about 0.3 e at most, in perchlorates, where our DFT code's match a calculation with all the electrons."}, "notes": ["Sites are numbered by element in the order of the structure's list, and are given only where an element's atoms differ by 0.05 e or more.", "A Bader charge is not an oxidation state: in a salt it's usually smaller, and in an alloy it also counts how the atoms share the space.", "Our own script averages the atoms' charges, and gives any maximum of the density on a bond between two like atoms of a non-metal or metalloid to those atoms.", "Electrons between the atoms, as in an electride, count as an atom's unless the density has a maximum there.", "The values leave out spin–orbit coupling.", "The remaining notes are on the crystal's structure and ground state.", "r²SCAN puts the magnetic metals Cr, Fe and Co too low in energy beside many of their compounds, so one that has been made can seem unstable, most of all where that element is among its competing phases.", "r²SCAN can give a metal moments that are too large, or that the real one lacks, and can choose the wrong order."], "structure": {"cell": {"a": 5.983}, "sites": [["Ti", "4a", 0, 0, 0], ["Fe", "4b", 0.5, 0.5, 0.5], ["Fe", "4c", 0.25, 0.25, 0.25], ["Ir", "4d", 0.75, 0.75, 0.75]], "relaxed_in": "r²SCAN", "starting_structure": "a calculated one from the Open Quantum Materials Database"}, "values": {"mean_charges_e": {"Ti": 1.47, "Fe": 0.13, "Ir": -1.73}, "charges_of_unlike_sites_e": {"Fe1": 0.38, "Fe2": -0.12}, "mean_basin_volumes_Å3": {"Ti": 8.9, "Fe": 11.9, "Ir": 21.0}}, "ground_state": {"method": "r²SCAN", "program": "our DFT code", "energy_above_hull_meV_per_atom": 51, "magnetic_order": "ferromagnetic"}, "run_times": {"this_property": ["Our DFT code, r²SCAN single point with Bader charges (4 atoms, 16×16×16 k-mesh, spin-polarised): 62 s on 4 vCPUs (AMD EPYC)."]}}